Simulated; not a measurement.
{"formula": "Ba2ZnGeO", "space_group": "P2_1/m", "property": "effective masses", "method": {"name": "r²SCAN+rVV10 without spin–orbit coupling or phonons, as the bare bands' conductivity masses, averaged over each edge's carriers at 300 K", "program": "The DFT code and BoltzTraP2 26.3.1"}, "notes": ["A carrier's mass is the harmonic mean over directions.", "The distance to the next band is the least at one k-point, among the states within 0.1 eV of the edge.", "Coordinates of k are in the reciprocal axes of the conventional cell.", "The remaining notes are on the crystal's structure and ground state.", "The gap of an oxide of Zn, Cd, In or tetravalent Sn in r²SCAN+rVV10 is often half the real one."], "caution": "Some of these results are doubtful; see the notes after them.", "values": {"electron_mass_mₑ": 0.58, "electron_masses_by_direction_mₑ": {"along b": 0.38, "at 5° from [101]": 0.47, "at 8° from [10−1]": 2.4}, "electron_density_of_states_mass_mₑ": 1.7, "effective_density_of_conduction_states_at_300_K_per_cm3": 5.4e+19, "conduction_bottom_at": "near k = (0.5, 0.46, −0.5)", "distance_to_the_next_conduction_band_eV": 0.0, "hole_mass_mₑ": 0.31, "hole_masses_by_direction_mₑ": {"along b": 0.11, "along c": 2.1, "normal to the bc plane": 6.6}, "hole_density_of_states_mass_mₑ": 1.2, "effective_density_of_valence_states_at_300_K_per_cm3": 3.1e+19, "valence_top_at": "Γ", "distance_to_the_next_valence_band_eV": 0.14}, "structure": {"cell": {"a": 7.112, "b": 4.268, "c": 8.942, "beta": 108.22}, "sites": [["Ba", "2e", 0.1951, 0.25, 0.3864], ["Ba", "2e", 0.2118, 0.25, 0.9636], ["Zn", "2e", 0.5296, 0.25, 0.7511], ["Ge", "2e", 0.653, 0.25, 0.2947], ["O", "2e", 0.8272, 0.25, 0.8352]], "relaxed_in": "r²SCAN+rVV10", "starting_structure": "a calculated one from the Alexandria database"}, "ground_state": {"method": "r²SCAN+rVV10", "program": "dft", "energy_above_hull_meV_per_atom": 92, "magnetic_order": "none"}, "notes_on_the_results": {"notes": ["The gap of these bands, 0.33 eV, is well under HSE06's with spin–orbit coupling, 0.61, so a light band's mass is probably too light."], "on_the_method": {"known_error": "These bands' gap is far from HSE06's, which our tests don't cover, and a light band's mass can then be off by a factor of two or more."}}, "run_times": {"this_property": ["r²SCAN+rVV10 single point with band energies, 6 runs (10 atoms, 96 k-points): from 9 s (bands at 63 k-points) to 19 s (bands at 320 k-points) on 16 vCPUs (AMD EPYC), summing to 74 s.", "BoltzTraP2, band interpolation and Boltzmann transport (10 atoms, 4 bands, 723 irreducible k-points): 27 s on 4 vCPUs (AMD EPYC).", "Together these used 22 vCPU-minutes."]}}